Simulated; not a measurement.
{"formula": "YPS4", "space_group": "I4_1/acd", "property": "point defect", "of": {"defect": "Cr on Y's site", "site": ["Y", "8a", 0, 0.25, 0.375]}, "method": {"name": "r²SCAN supercell at one k-point, searched from several starting structures in PBEsol, corrected for its size, and set against HSE06's band edges", "program": "VASP 6.6.1, with our DFT code for the band edges and the permittivity, and pydefect 0.10.1 for the correction", "known_error": "Twenty-nine levels of Ti to Cu, nearly all in tetrahedral semiconductors, were 0.2 eV from measured ones on average, but both in gaps of over 3.5 eV were 0.8 too high; formation energies were 0.5 eV off for Schottky and Frenkel pairs, nearly all in halides, and a like calculation of neutral oxygen vacancies was 0.8 eV off."}, "notes": ["The remaining notes are on the crystal's structure and ground state.", "The gap in r²SCAN is typically 20 to 30% too narrow, by our tests."], "caution": "Some of these results are doubtful; see the notes after them.", "structure": {"origin_choice": 2, "cell": {"a": 10.74, "c": 19.095}, "sites": [["Y", "8a", 0, 0.25, 0.375], ["Y", "8b", 0, 0.25, 0.125], ["P", "16e", 0.0377, 0, 0.25], ["S", "32g", 0.0661, 0.0043, 0.8391], ["S", "32g", 0.0882, 0.1133, 0.0034]], "relaxed_in": "r²SCAN", "starting_structure": "a measured one from the Crystallography Open Database"}, "values": {"host_band_gap_eV": 3.21, "stable_charges": [2, 1, 0, -1, -2, -3], "further_charges_may_be_stable": true, "transition_levels": [{"charges": "+2/+1", "above_valence_band_eV": 0.15, "below_conduction_band_eV": 3.06}, {"charges": "+1/0", "above_valence_band_eV": 0.22, "below_conduction_band_eV": 2.99}, {"charges": "0/-1", "above_valence_band_eV": 1.72, "below_conduction_band_eV": 1.48}, {"charges": "-1/-2", "above_valence_band_eV": 3.12, "below_conduction_band_eV": 0.08}, {"charges": "-2/-3", "above_valence_band_eV": 3.12, "below_conduction_band_eV": 0.08}], "formation_energy_with_fermi_level_at_valence_band_top_eV": {"+4": 1.73, "+3": 1.85, "+2": 1.17, "+1": 1.31, "0": 1.54, "-1": 3.26, "-2": 6.38, "-3": 9.51}, "formation_energy_with_fermi_level_in_mid_gap_eV": 1.54, "growth_for_these_energies": {"favours_the_defect": "most", "chemical_potentials_from_elements_at_0_K_eV": {"Cr": -2.94, "Y": -6.56}, "in_equilibrium_with": ["solid CrPS₄ from the Materials Project"]}, "unpaired_electrons": {"+2": null, "+1": null, "0": 3, "-1": 4, "-2": null, "-3": 4}, "capture_of_a_carrier": {"charge_before": -1, "captures": "hole", "zero_phonon_line_eV": 1.72, "relaxation_energy_eV": 0.59, "mean_phonon_energy_meV": 28, "huang_rhys_factor": 21.4, "classical_barrier_to_nonradiative_capture_eV": 0.54, "emission_peak_if_radiative_eV": 1.13, "emission_width_at_300_K_eV": 0.43}}, "ground_state": {"method": "r²SCAN", "program": "our DFT code", "energy_above_hull_meV_per_atom": 0, "magnetic_order": "none"}, "notes_on_the_results": {"notes": ["Charges from +4 to −3 were calculated, in a supercell of 48 atoms whose images lie 10.7 Å apart. There, at one mean-value k-point, away from Γ, VASP relaxed 51 defect structures with PBEsol, and then, with r²SCAN, the best at each charge that the defect held. A relaxation stops, often at its first step in the second functional, once it is predicted to gain under 4 meV more in the first or 8 meV in the second, and that gain is counted. One that runs out of steps may have up to 50 meV left. The size correction (after Kumagai and Oba) uses a static permittivity of 10.3 to 11.8 by axis. Of two sites it is on the one that is lowest at a charge of +3, by 0.18 eV in PBEsol. Its other charges were started only there, and on another site its levels may differ.", "Aligned by the mean electrostatic potential, HSE06's valence-band top lies 0.41 eV below r²SCAN's, and its conduction-band bottom 0.23 eV above r²SCAN's, whose gap is 2.57 eV with the supercell's settings. Unless it is said below, a deep level stays put while those edges move, so its depth changes by that edge's shift.", "At a charge of +2, with one unpaired electron and 65% of the atoms' spin on one Cr, it has 7 S at 2.38 to 2.62 Å, where Y had 8 S at 2.82 to 3.01 Å (of which 1 S is now 4.01 Å away), and lies 0.5 Å off the site, and 2 S atoms have moved 0.9 to 1.1 Å towards the defect's site. At a charge of +1, with two unpaired electrons and 78% of the atoms' spin on one Cr, it has 7 S at 2.42 to 2.63 Å, where Y had 8 S at 2.82 to 3.01 Å (of which 1 S is now 4.10 Å away), and lies 0.4 Å off the site, and 2 S atoms have moved 0.6 to 0.7 Å off their sites. At a charge of 0, with three unpaired electrons and 91% of the atoms' spin on one Cr, it has 5 S at 2.36 to 2.47 Å, where Y had 8 S at 2.82 to 3.01 Å (of which 3 S are now 3.65 to 4.09 Å away), and lies 0.9 Å off the site. At a charge of −1, with four unpaired electrons and 95% of the atoms' spin on one Cr, it has 5 S at 2.48 to 2.64 Å, where Y had 8 S at 2.82 to 3.01 Å (of which 3 S are now 3.68 to 4.04 Å away), and lies 0.9 Å off the site. At a charge of −2, with five unpaired electrons and 93% of the atoms' spin on one Cr, it has 5 S at 2.54 to 2.80 Å, where Y had 8 S at 2.82 to 3.01 Å (of which 3 S are now 3.69 to 4.09 Å away), and lies 1.0 Å off the site.", "At a charge of −1 the defect can capture a hole from the valence-band top, which frees 1.72 eV. The atoms then move, by 5.4 amu^½ Å in mass-weighted distance, and give 0.59 eV to phonons, so the emission peaks at 1.13 eV. Of that relaxation, 0.17 eV is the correction for the cell's size, mostly for the ions' polarisation beyond it. The motion and its forces are only those within the cell. By the forces that set off that motion, the phonons' mean energy is 28 meV, and so the Huang–Rhys factor is 21. That makes the band 0.30 eV wide at half its height in the cold, and 0.43 eV at 300 K. The two states' parabolas cross 0.54 eV up, which is the classical barrier to capture without light. Any error in HSE06's gap passes into these energies. Stiff modes rule the phonons' mean energy, so the Huang–Rhys factor is a lower bound. This isn't the light of a transition within Cr's own d or f shells, which wasn't calculated. The hole is taken from its band's edge, though by this method it first traps itself in this crystal, by 0.20 eV, which would lower the zero-phonon line by as much. In our tests in GaN, this method's emission peaks were 0.15 to 0.9 eV too low.", "Where Cr has a partly filled d or f shell, its levels are less sure, since r²SCAN misplaces such a shell. The spin isn't settled, since with three unpaired electrons the charge of +2 lies only about 0.06 eV higher than with one; and with four unpaired electrons the charge of +1 lies only about 0.14 eV higher than with two; and with three unpaired electrons the charge of −2 lies only about 0.13 eV higher than with five. At a charge of +4 a state with five unpaired electrons lay lowest in PBEsol, but had some of its charge in a band. So the one that was kept, with one unpaired electron, may be an excited state, and that charge more stable than it seems. That near the valence-band top, and at so high a charge, (+2/+1) may not lie in the gap at all, given the error of the correction for the cell's size. That near the conduction-band bottom, and at so high a charge, (−1/−2) and (−2/−3) may not lie in the gap at all, given the error of the correction for the cell's size.", "With the Fermi level less than 0.04 eV below the conduction-band bottom its energy is below zero, so it would form until it had pushed the Fermi level back.", "At a charge of +4 and +3, where it isn't stable, the last carriers may be the band's own, which only so small a cell holds near the defect. The size correction reaches 2.3 eV, so the energy at a charge of +4 is less sure. The level (+2/+1) lies inside r²SCAN's own valence band, and would leave the gap if it moved with that edge to HSE06's. The level (+1/0) lies inside r²SCAN's own valence band, and would leave the gap if it moved with that edge to HSE06's. The level (−1/−2) lies inside r²SCAN's own conduction band, and would leave the gap if it moved with that edge to HSE06's. The level (−2/−3) lies inside r²SCAN's own conduction band, and would leave the gap if it moved with that edge to HSE06's. By this method, the last hole at a charge of +2 and +1 is bound hardly more deeply, if at all, than one that traps itself in the perfect crystal, which gains 0.20 eV with its self-interaction avoided. So it may belong or pass to the host, and those charges may not be stable. By this method, the last electron at a charge of −2 and −3 is bound hardly more deeply, if at all, than one that traps itself in the perfect crystal, which gains perhaps 0.21 eV with its self-interaction avoided. So it may belong or pass to the host, and those charges may not be stable. The charges +1 and −2 are stable by 0.04 eV at most, which is within this method's error, so they may not all be stable. Its structure at a charge of −3 isn't described here, and may differ by bonds that are broken or made. Only the nearest neighbours are listed, so longer bonds may be left out. HSE06 often makes so wide a gap too narrow, by a few tenths of an eV or, in the widest, by over 2 eV, so levels may lie further from one edge or both than is given, and one just inside the true gap may be missed. The edges' error also passes into the formation energies of charged states, and of those with a shallow or localised carrier.", "The remaining notes are on the crystal's structure and ground state.", "Only estimates put some other structures of this formula higher, so one may still be lower. They rest on stored DFT results in our DFT code's r²SCAN+rVV10, shifted by a fit to the scale of our DFT code's r²SCAN. Only the shift depends on structures that a learned potential relaxed."]}, "run_times": {"this_property": ["Our DFT code, r²SCAN single point (48 atoms, 16 k-points): 24 s on 4 vCPUs (Intel Xeon).", "Our DFT code, HSE06 single point with band energies (48 atoms, 2×2×2 k-mesh, bands at 2 k-points): 3.5 min on 32 vCPUs (Intel Xeon).", "Our DFT code, r²SCAN single point with band energies (48 atoms, 16 k-points, bands at 4 k-points): 15 s on 16 vCPUs (Intel Xeon).", "Our DFT code, r²SCAN DFPT Γ-point phonons, permittivity and Born charges with their ground state (48 atoms, 16 k-points, further k-points of its own for the field's response): 2.5 min on 16 vCPUs (AMD EPYC).", "pydefect, finite-size charge corrections, 59 runs: 2 to 4 s each on 4 vCPUs, summing to 2.3 min.", "Its runs, timed or not, include those on the perfect crystal, and any on an element, but not those behind its hull of competing phases."]}}